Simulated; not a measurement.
{"formula": "Fe5Zn3", "space_group": "Pmm2", "property": "magnetic ground state among collinear orders", "method": {"name": "r²SCAN", "program": "dft", "known_error": "On metals of V to Ni other than oxides and halides in our tests, it told rightly whether a magnet has a net moment or is an antiferromagnet in 82 of 96, made strong magnets' net moments 14% too large on average, and gave moments to 13 of 22 that have no magnetic order. Its competing phases and elements may have used any of our builds. Put on one zero, their energies agreed within 0.13 meV per atom in nine of ten, but about one magnetic run in fifty ended in another state."}, "notes": ["The moments are spins alone, and a site's is that within a sphere whose radius is about 0.4 of its atom's shortest bond.", "A label such as Fe1 counts that element's sites, in the structure's order.", "Moments that are too large can reverse the polarisation's sign, as they do in iron.", "r²SCAN puts the magnetic metals Cr, Fe and Co too low in energy beside many of their compounds, so one that has been made can seem unstable, most of all where that element is among its competing phases.", "In our tests r²SCAN made most magnetic metals' net moments too large, a few by over half. A weak moment can be several times too large, and even a large one may not be real."], "caution": "Some of these results are doubtful; see the notes after them.", "structure": {"cell": {"a": 3.322, "b": 5.454, "c": 5.528}, "sites": [["Fe", "1a", 0, 0, 0.0031], ["Fe", "1a", 0, 0, 0.4792], ["Fe", "1b", 0, 0.5, 0], ["Fe", "2h", 0.5, 0.2468, 0.2361], ["Zn", "1b", 0, 0.5, 0.484], ["Zn", "2h", 0.5, 0.2466, 0.7424]], "relaxed_in": "r²SCAN", "starting_structure": "a calculated one from the Alexandria database"}, "values": {"magnetic_order": "ferromagnetic", "kind_of_order_is_decided_in_this_method": true, "net_moment_μB_per_formula_unit": 13.38, "magnetisation_T": 1.56, "site_moments_μB": {"Fe1": 2.89, "Fe2": 2.74, "Fe3": 2.85, "Fe4": 2.84, "Zn1": -0.06, "Zn2": -0.07}, "spin_polarisation_at_fermi_level_percent": -33, "list_of_orders": [{"order": "parallel spins", "energy_meV_per_magnetic_atom": 0}, {"order": "spins opposed in none of the Fe1–Fe4 pairs at 2.48 Å, none of the Fe3–Fe4 pairs at 2.51 Å, none of the Fe2–Fe4 pairs at 2.52 Å and all of the Fe1–Fe2 pairs at 2.91 Å", "energy_meV_per_magnetic_atom": 14.4}, {"order": "spins opposed in none of the Fe1–Fe4 pairs at 2.48 Å, half of the Fe3–Fe4 pairs at 2.51 Å, none of the Fe2–Fe4 pairs at 2.52 Å and none of the Fe1–Fe2 pairs at 2.91 Å", "energy_meV_per_magnetic_atom": 68}, {"order": "spins opposed in all of the Fe1–Fe4 pairs at 2.48 Å, none of the Fe3–Fe4 pairs at 2.51 Å, none of the Fe2–Fe4 pairs at 2.52 Å and none of the Fe1–Fe2 pairs at 2.91 Å", "energy_meV_per_magnetic_atom": 166}]}, "ground_state": {"method": "r²SCAN", "program": "dft", "energy_above_hull_meV_per_atom": 46}, "notes_on_the_results": {"notes": ["By their coarse meshes of k-points, the list's energies can be several meV off.", "The polarisation is averaged over about 0.1 eV, and is negative since it favours the minority spin.", "The crystal's relaxation moved far from the starting structure.", "Another structure of this formula, one from Alexandria in space group Cmmm, lies 25 meV per atom below the crystal.", "This is the lowest state found from 42 collinear starts. The list's distances and energies, per Fe, are from rougher runs with fewer k-points, on the structure relaxed from parallel spins. With the two compared states relaxed and with the full k-points, the best other state lies 12.2 meV per Fe higher. The list leaves out further states, from +87 up."]}}